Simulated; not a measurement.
{"formula": "Y2GaSbO7", "space_group": "Imma", "property": "refractive index and optical absorption", "method": {"name": "r²SCAN by independent particles, moved to HSE06's gap, without excitons, local fields, phonons or spin–orbit coupling", "program": "dft", "known_error": "In our tests on 54 crystals with direct gaps over 1.2 eV, it missed the refractive index measured below the gap by 3% on average, while Abbe numbers were about a quarter too high, and absorption near the edge was often only half the measured."}, "notes": ["If p, d or f levels of Sb form a band edge, spin–orbit coupling mixes them, which can brighten a weak or forbidden transition, though not one that parity forbids, and can shrink the spread between polarisations.", "The remaining notes are on the crystal's structure and ground state.", "The gap in r²SCAN is typically 20 to 30% too narrow, by our tests."], "values": {"refractive_index_at_long_wavelengths": 1.95, "electronic_permittivity": 3.79, "refractive_index_at_589_nm": 1.98, "refractive_index_at_589_nm_by_polarisation": {"along a": 1.99, "along b": 1.96, "along c": 1.98}, "birefringence_at_long_wavelengths": 0.028, "birefringence_at_589_nm": 0.03, "abbe_number": 43, "onset_of_direct_absorption_at_1_per_μm_eV": 4.78, "onset_above_band_gap_eV": 0.43, "onset_of_direct_absorption_at_10_per_μm_eV": 5.59, "direct_absorption_at_589_nm_per_μm": 0, "efficiency_of_an_ideal_solar_cell_0.5_μm_thick_by_direct_absorption_percent": 0.0}, "structure": {"cell": {"a": 7.149, "b": 7.274, "c": 10.174}, "sites": [["Y", "4a", 0, 0, 0], ["Y", "4c", 0.25, 0.25, 0.25], ["Ga", "4d", 0.25, 0.25, 0.75], ["Sb", "4b", 0, 0, 0.5], ["O", "4e", 0, 0.25, 0.1263], ["O", "4e", 0, 0.25, 0.4194], ["O", "4e", 0, 0.25, 0.8331], ["O", "16j", 0.2046, 0.0391, 0.6257]], "relaxed_in": "r²SCAN", "starting_structure": "a guess, made by putting other elements into another crystal's structure, and relaxing or resizing it with learned potentials"}, "ground_state": {"method": "r²SCAN", "program": "dft", "energy_above_hull_meV_per_atom": 2, "magnetic_order": "none"}, "notes_on_the_results": {"notes": ["Every transition is moved up by 0.96 eV, which makes the least direct gap 4.35 eV, as in HSE06. That is also its band gap.", "The transition across r²SCAN's least direct gap, at Γ, is forbidden or nearly so: its Kane energy 2|p|²/m is under 0.01 eV. The first transition at that point whose mean Kane energy is 1 eV or more lies 0.32 eV higher.", "Direct absorption that is under 1 per μm, but can still matter in a thick piece, begins at the least direct gap of 4.35 eV.", "Some polarisation reaches 1 per μm at 4.68 eV, and at 5.16 eV all of them do, a spread of 0.48 eV. By axis, it is first reached at 5.16 eV along a, 4.68 eV along b and 5.06 eV along c.", "Up to 11 eV, the mean ε₂, smoothed, has a peak of 6.2 at 8.6 eV.", "The onsets share the error of HSE06's gap. In our tests on crystals other than halides to which it gave 4 to 6 eV, HSE06 missed 14 measured band gaps by 0.4 eV on average, nearly always too narrow, and 28 edges of absorption by as much, either way."]}, "run_times": {"this_property": ["HSE06 single point with band energies (22 atoms, 3×3×3 k-mesh, bands at 6 k-points): 27 s on 16 vCPUs (AMD EPYC).", "r²SCAN single point with independent-particle optics, 2 runs (22 atoms, 4×4×4 k-mesh): 27 s (1 k-point for the optics, 54 empty bands) and 8.9 min (80 empty bands) on 4 vCPUs (AMD EPYC).", "Together these used 45 vCPU-minutes."]}}